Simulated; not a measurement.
{"formula": "Sc4C3", "space_group": "I-43d", "property": "point defect", "of": {"defect": "Sc vacancy"}, "method": {"name": "HSE06 supercell at one k-point, with the atoms held where r²SCAN left them after a search in PBEsol, and corrected for its size", "program": "VASP 6.6.1, with our DFT code for the band gap and the permittivities, our DFT code for the step to the valence-band top, and pydefect 0.10.1 for the correction", "known_error": "This sort of defect wasn't checked systematically, but donors' levels deeper than 0.1 eV were 0.3 eV from measured ones on average, and anion vacancies' 0.5 eV. Any check of this hybrid's levels against measurement, here or in the notes, used r²SCAN's step from the supercell's highest filled level to the valence-band top. None was repeated with the hybrid's own step, which is used here. That step is calculated in our DFT code, and is taken to be the same in VASP."}, "notes": ["Only the nearest neighbours are listed, so longer bonds may be left out.", "The remaining notes are on the crystal's structure and ground state.", "In an intermetallic compound, boride, carbide or silicide of a transition metal, the gap in r²SCAN can be too wide as well as too narrow."], "caution": "Some of these results are doubtful; see the notes after them.", "structure": {"cell": {"a": 7.203}, "sites": [["Sc", "16c", 0.0491, 0.0491, 0.0491], ["C", "12a", 0.375, 0, 0.25]], "relaxed_in": "r²SCAN", "starting_structure": "a calculated one from the Materials Project"}, "values": {"host_band_gap_eV": 1.01, "stable_charges": [3, -3], "transition_levels": [{"charges": "+3/-3", "above_valence_band_eV": 0.29, "below_conduction_band_eV": 0.72}]}, "ground_state": {"method": "r²SCAN", "program": "our DFT code", "energy_above_hull_meV_per_atom": 0, "magnetic_order": "none"}, "notes_on_the_results": {"notes": ["Charges from +3 to −3 were calculated, in a supercell of 56 atoms whose images lie 10.2 Å apart. There, at one mean-value k-point, away from Γ, VASP relaxed 40 defect structures with PBEsol, and then, with r²SCAN, the best at each charge that the defect held. A relaxation stops, often at its first step in the second functional, once it is predicted to gain under 4 meV more in the first or 8 meV in the second, and that gain is counted. One that runs out of steps may have up to 50 meV left. The size correction (after Kumagai and Oba) uses a static permittivity of 52.", "VASP then ran HSE06 on seven of the defect's structures and on the perfect cell, with the atoms held. Those are the states that were stable in r²SCAN or might become so, and the hybrid hasn't tested any other charge. The valence-band top is the perfect cell's highest level, moved by HSE06's own step from its k-point to the true top, and the gap of 1.0 eV is HSE06's by our DFT code. The step from the perfect cell's highest filled level to the valence-band top is 0.75 eV, by two HSE06 runs in our DFT code on r²SCAN's structures: the perfect supercell at its one k-point, and the crystal's own cell on a k-mesh. Having only one k-point shifts that level, usually downwards through the exact exchange, and counting the step from it cancels that error.", "A hybrid can put a charge's structures and spins in another order than r²SCAN does, and tends to favour bonds between anions. So any other one that r²SCAN had relaxed was to be repeated too, if by r²SCAN's differences of energy it would come within 0.2 eV of being stable in HSE06, or within 0.8 eV where it has more such bonds than r²SCAN's choice. None came so near.", "As the Fermi level rises through the gap, the defect's charge goes from +3 to −3. (+3/−3) lies 0.29 eV above the valence-band top and 0.72 eV below the conduction-band bottom. It takes more than one electron at once (negative U), and there the charge +2 lies 0.22 eV higher, +1 lies 0.27 eV higher, 0 lies 0.74 eV higher, −1 lies 0.57 eV higher by a hydrogen-like estimate and −2 lies 0.28 eV higher by a hydrogen-like estimate.", "Counting from the valence-band top, the study from r²SCAN's energies, in the same gap, has (+3/−3) at 0.19 eV.", "At a charge of −3, its 3 nearest C (at first 2.25 Å away) move about 0.2 Å outwards. At a charge of +3, one C atom nearby moves 2.6 Å, into the empty site, and then has 2 C at 1.35 Å.", "At a charge of +3, HSE06 leaves a force of 0.8 eV/Å, net of any in the perfect cell, on an atom, so that state might gain up to some tenths of an eV by relaxing.", "At a charge of −1 or above, the vacancy's holes can bond the anions around it in many ways. So further starting structures brought those anions together, or moved one towards the empty site. The most promising new structures, if any, were also relaxed in r²SCAN, and count where it finds them clearly lower. A still lower one isn't ruled out. That near the valence-band top, and at so high a charge, (+3/−3) may not lie in the gap at all, given the error of the correction for the cell's size."]}, "run_times": {"this_property": ["Our DFT code, r²SCAN single point (14 atoms, 4×4×4 k-mesh): 8 s on 4 vCPUs (AMD EPYC).", "Our DFT code, HSE06 single point with band energies (14 atoms, 5×5×5 k-mesh, bands at 2 k-points): 63 s on 16 vCPUs (AMD EPYC).", "Our DFT code, r²SCAN single point with band energies (14 atoms, 5×5×5 k-mesh, bands at 4 k-points): 8 s on 4 vCPUs (AMD EPYC).", "Our DFT code, r²SCAN DFPT Γ-point phonons, permittivity and Born charges with their ground state (14 atoms, 6×6×6 k-mesh, 10×10×10 k-mesh for the density and further k-points of its own for the field's response): 57 s on 16 vCPUs (AMD EPYC).", "pydefect, finite-size charge corrections, 53 runs: 2 to 3 s each on 4 vCPUs (AMD EPYC), summing to 2.2 min.", "Our DFT code, HSE06 single point of the perfect supercell for the step to the valence-band top (56 atoms, 1 k-point): 11 s on 16 vCPUs (Intel Xeon).", "Our DFT code, HSE06 single point with band edges for the step to the valence-band top (14 atoms, 125 k-points): 17 s on 16 vCPUs (Intel Xeon).", "Its runs, timed or not, include those on the perfect crystal, and the semilocal search for the defect's structures."]}}